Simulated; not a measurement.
{"formula": "Ce2MgCu2", "space_group": "P4/mbm", "property": "magnetic ground state among collinear orders", "method": {"name": "r²SCAN", "program": "dft", "known_error": "On compounds of Ce, Yb and the actinides in our tests, it told rightly whether a magnet has a net moment or is an antiferromagnet in 29 of 41, and gave moments to 30 of 43 that have no magnetic order."}, "notes": ["The moments are spins alone, and a site's is that within a sphere whose radius is about 0.4 of its atom's shortest bond.", "r²SCAN leaves the 4f electron of trivalent Ce at the Fermi level, which can make an insulator a metal. A partly filled 4f shell has several states in r²SCAN, and a calculation can end in one that is up to 0.1 eV per atom above the lowest.", "r²SCAN can give a metal moments that are too large, or that the real one lacks, and can choose the wrong order.", "The moment on Ce is the spin alone, without the orbital moment, which opposes the spin and is usually larger."], "caution": "Some of these results are doubtful; see the notes after them.", "structure": {"cell": {"a": 7.893, "c": 3.756}, "sites": [["Ce", "4g", 0.1707, 0.6707, 0], ["Mg", "2b", 0, 0, 0.5], ["Cu", "4h", 0.3808, 0.8808, 0.5]], "relaxed_in": "r²SCAN", "starting_structure": "a calculated one from the Materials Project"}, "values": {"magnetic_order": "antiferromagnetic", "kind_of_order_is_decided_in_this_method": true, "net_moment_μB_per_formula_unit": 0.0, "site_moments_μB": {"Ce": [0.97, -0.97]}, "list_of_orders": [{"order": "the ground state's order (spins opposed in all of the Ce–Ce pairs at 3.76 Å, none at 3.82 Å and half at 4.14 Å)", "energy_meV_per_magnetic_atom": -87}, {"order": "spins opposed in all of the Ce–Ce pairs at 3.76 Å, all at 3.82 Å and half at 4.14 Å", "energy_meV_per_magnetic_atom": -84}, {"order": "spins opposed in all of the Ce–Ce pairs at 3.76 Å, none at 3.82 Å and all at 4.14 Å", "energy_meV_per_magnetic_atom": -83}, {"order": "spins opposed in none of the Ce–Ce pairs at 3.76 Å, all at 3.82 Å and half at 4.14 Å", "energy_meV_per_magnetic_atom": -83}, {"order": "parallel spins", "energy_meV_per_magnetic_atom": 0}]}, "ground_state": {"method": "r²SCAN", "program": "dft", "energy_above_hull_meV_per_atom": 0}, "notes_on_the_results": {"notes": ["By their coarse meshes of k-points, the list's energies can be several meV off.", "Spins are opposed in all of the Ce–Ce pairs at 3.76 Å and in none at 3.81 Å. The spins form alternating (111) layers, 1.1 Å apart.", "This is the lowest state found from 12 collinear starts. The list's distances and energies, per Ce, are from rougher runs with fewer k-points, on the structure relaxed from parallel spins. With the two compared states relaxed and with the full k-points, this state lies 7.8 meV per Ce below parallel spins. The list leaves out further states, from −82 up.", "The list's differences are far larger than the final runs', so its states probably have other fillings of the orbitals, and those differences aren't couplings of the spins."]}}